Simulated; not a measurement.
{"formula": "PbTiO3", "space_group": "P4mm", "property": "a dopant's or impurity's charge states, levels and formation energy", "of": {"defect": "P on Ti's site"}, "series": ["Guests on Ti's site in PbTiO3 (P4mm)", "P on Ti's site in different crystals"], "results": {"r²SCAN": {"method": {"name": "r²SCAN supercell at one k-point, searched from several starting structures in PBEsol, corrected for its size, and set against HSE06's band edges, with the energies of the states that are stable or nearly so from a larger supercell of 115 atoms", "program": "VASP 6.6.1 for the supercells and the alignment of the band edges, and our DFT code for the host's permittivities, gap in HSE06 and competing phases, with our own scripts for the search, the relaxations and the size correction", "known_error": "As it's run here, 16 levels of single donors were 0.12 eV from measured ones on average, or 39% of their mean depth. It gave no value for 4 more, which may be the harder ones. The tests of the method as it's run here weren't blind: the calculation, and our rules for which values count, were refined after results on those cases had been seen, though nothing was fitted to them. With earlier builds and no larger supercell, a blind test missed our pass mark on 20 donors, whose depths were 0.15 eV from measured ones on average (75% of the mean depth). Formation energies were checked only for 8 interstitial 3d metals in Si, and were 0.43 eV (16%) from measured ones on average, and mostly too low.", "formation_energies": "They are VASP's, all raised by 0.12 eV, which is our DFT code's difference from it on single points at a charge of +1, each with its own elements. That is because VASP's PAW files here are lighter."}, "values": {"host_band_gap_in_HSE06_eV": 3.06, "stable_charges": [1, 0, -1], "transition_levels": [{"charges": "+1/0", "rests_on": "the carrier's orbital in the distorted cell without it, which avoids self-interaction", "above_valence_band_eV": 2.77, "below_conduction_band_eV": 0.29, "kind": "electron localised at the defect"}, {"charges": "0/-1", "rests_on": "the carrier's orbital in the distorted cell without it, which avoids self-interaction", "above_valence_band_eV": 2.78, "below_conduction_band_eV": 0.27}], "formation_energy_with_fermi_level_at_valence_band_top_eV": {"+1": 0.26, "0": 3.03, "-1": 5.81}, "formation_energy_with_fermi_level_in_mid_gap_eV": 1.79, "growth_for_these_energies": {"favours_the_defect": "most", "chemical_potentials_from_elements_at_0_K_eV": {"P": -2.64, "Ti": -4.66}, "in_equilibrium_with": ["elemental Pb", "solid Pb₃(PO₄)₂ from the Materials Project", "solid PbTi₃O₇ from the Materials Project"]}, "unpaired_electrons": {"+1": 0, "0": 1, "-1": 0}, "capture_of_a_carrier": {"charge_before": 0, "captures": "hole", "zero_phonon_line_eV": 2.77, "relaxation_energy_eV": 0.78, "mean_phonon_energy_meV": 74, "huang_rhys_factor": 10.6, "classical_barrier_to_nonradiative_capture_eV": 1.27, "emission_peak_if_radiative_eV": 1.99, "emission_width_at_300_K_eV": 0.6}}, "bader_charges": {"method": "Bader's partition of r²SCAN's density in our DFT code, on VASP's structures and spins, in units of e. They are usually much smaller than formal charges.", "by_the_cell's_charge": {"+1": {"guest": 3.86, "atom_that_it_replaces": 2.28, "nearest_neighbours": [{"element": "O", "count": 4, "mean_charge": -1.53, "in_the_perfect_crystal": -1.25}]}, "−1": {"guest": 2.39, "atom_that_it_replaces": 2.28, "nearest_neighbours": [{"element": "O", "count": 3, "mean_charge": -1.48, "in_the_perfect_crystal": -1.24}]}}}, "second_code": {"method": "Our DFT code repeated the stable states in r²SCAN as single points on VASP's structures and spins, with its own PAW files and its own energies of the elements. It then searched each for a lower electronic state, with the spin free and the atoms held. The structures, the band edges, any change in a larger supercell and any hydrogen-like estimate are taken from the first calculation, so those aren't checked. For a localised carrier only the closed shell at its structure was repeated, since its energy is taken from that.", "levels_above_valence_band": {"(+1/0)": {"VASP_eV": 2.77, "dft_eV": 2.81, "difference_as_percent_of_the_gap": 1.4}, "(0/−1)": {"VASP_eV": 2.78, "dft_eV": 2.71, "difference_as_percent_of_the_gap": -2.4}}, "formation_energy_from_the_elements_in_mid_gap": {"VASP_eV": 3.69, "dft_eV": 3.81, "difference_as_percent": 3.2}, "search_by_charge": {"+1": "It found no state more than 0.05 eV lower.", "−1": "It found no state more than 0.05 eV lower."}}}, "HSE06": {"method": {"name": "HSE06 supercell at one k-point, with the atoms relaxed from where r²SCAN left them after a search in PBEsol, and corrected for its size, with r²SCAN's changes of energy in a larger supercell of 115 atoms", "program": "Our DFT code, after the semilocal runs in VASP 6.6.1, with our own scripts for the search, the relaxations and the size correction", "known_error": "As it's run here, 19 levels of single donors were 0.10 eV from measured ones on average, or 32% of their mean depth. It gave no value for 1 more, which may be the harder ones. The tests of the method as it's run here weren't blind: the calculation, and our rules for which values count, were refined after results on those cases had been seen, though nothing was fitted to them. With an earlier build of VASP, no larger supercell and the atoms held, a blind test missed our pass mark on 20 donors, whose depths were 0.13 eV from measured ones on average (59% of the mean depth)."}, "values": {"host_band_gap_eV": 3.12, "stable_charges": [1, 0, -1], "transition_levels": [{"charges": "+1/0", "above_valence_band_eV": 2.71, "below_conduction_band_eV": 0.41}, {"charges": "0/-1", "above_valence_band_eV": 3.02, "below_conduction_band_eV": 0.09}], "capture_of_a_carrier": {"charge_before": 0, "captures": "hole", "zero_phonon_line_eV": 2.71, "relaxation_energy_eV": 1.0, "mean_phonon_energy_meV": 74, "huang_rhys_factor": 13.4, "classical_barrier_to_nonradiative_capture_eV": 0.73, "emission_peak_if_radiative_eV": 1.71, "emission_width_at_300_K_eV": 0.68}}}, "DD-RSH-CAM": {"method": {"name": "DD-RSH-CAM supercell at one k-point, with the atoms relaxed from where r²SCAN left them after a search in PBEsol, and corrected for its size, with r²SCAN's changes of energy in a larger supercell of 115 atoms", "program": "Our DFT code, after the semilocal runs in VASP 6.6.1, with our own scripts for the search, the relaxations and the size correction", "known_error": "As it's run here, 20 levels of single donors were 0.15 eV from measured ones on average, or 50% of their mean depth, and mostly too deep. The tests of the method as it's run here weren't blind: the calculation, and our rules for which values count, were refined after results on those cases had been seen, though nothing was fitted to them. With an earlier build of VASP, no larger supercell and the atoms held, a blind test missed our pass mark on 17 donors, whose depths were 0.19 eV from measured ones on average (79% of the mean depth)."}, "values": {"host_band_gap_eV": 3.86, "stable_charges": [1, 0, -1], "transition_levels": [{"charges": "+1/0", "above_valence_band_eV": 2.74, "below_conduction_band_eV": 1.12}, {"charges": "0/-1", "above_valence_band_eV": 3.61, "below_conduction_band_eV": 0.25}], "capture_of_a_carrier": {"charge_before": 0, "captures": "hole", "zero_phonon_line_eV": 2.74, "relaxation_energy_eV": 1.19, "mean_phonon_energy_meV": 75, "huang_rhys_factor": 15.9, "classical_barrier_to_nonradiative_capture_eV": 0.51, "emission_peak_if_radiative_eV": 1.55, "emission_width_at_300_K_eV": 0.74}}}}, "agreement": "The functionals r²SCAN, HSE06 and DD-RSH-CAM agree that this defect can turn positive (a donor level) or negative (an acceptor level), and that it is stable at a charge of +1, 0 and −1. A level counts here however deep it is, and needn't dope the crystal. Of the levels that can be compared, (+1/0) differs most: r²SCAN, HSE06 and DD-RSH-CAM put it 91%, 87% and 71% of the way up their gaps, and differ by 20% of the gap. These results aren't independent: the hybrids start from r²SCAN's structures and spins, or from each other's, and try no other charge, and r²SCAN takes HSE06's band edges.", "formation_energy_from_the_elements_in_mid_gap": {"about": "The guest comes from its element at 0 K, and any atom that it replaces returns to its own, so no compound limits their chemical potentials. The Fermi level is in the middle of HSE06's gap, and each method has its own lowest charge there. The elements have r²SCAN's structures and magnetic orders in each method, but for weak moments and moves worth under 0.05 eV, and any change that r²SCAN found in a larger supercell is added in each. Unless it's noted otherwise, the r²SCAN and rev-vdW-DF2 values are VASP's, shifted by our DFT code's difference from it on single points in r²SCAN. The HSE06 value comes from the same code and supercells as its levels, with no dispersion forces. The rev-vdW-DF2 value comes from single points in VASP on r²SCAN's structures and spins, at each charge within 0.5 eV of the lowest in r²SCAN. HSE06's and rev-vdW-DF2's formation energies haven't been checked against measurements. HSE06's value rests on elemental Ti, and a hybrid is poorly suited to a metal with partly filled d bands.", "r²SCAN": {"program": "VASP, shifted towards our DFT code", "charge": 1, "energy_eV": 3.81}, "HSE06": {"program": "our DFT code", "charge": 1, "energy_eV": 3.53, "by_charge_with_fermi_level_at_valence_band_top_eV": {"+1": 1.97, "0": 4.68, "−1": 7.7}}, "rev-vdW-DF2": {"program": "VASP, shifted towards our DFT code", "charge": 1, "energy_eV": 3.96}, "agreement": {"on_the_sign": "they agree", "spread_eV": 0.43, "spread_as_percent_of_the_mean_size": 11}}, "explaining_quantities": {"about": "These are for the first supercell, and the charges that came out stable, except those whose energy is only an estimate. Each functional relaxes from the last one's structure, and stops once it's predicted to gain under 8 meV more (16 in r²SCAN, after its first step), so distances may be a few hundredths of an Å off its own minimum, or still the last one's. One k-point can split bonds that should be equal, by as much as 6% for a soft centre in a narrow gap, and so a splitting of that size doesn't show a real distortion. A guest's move off its site may be false too. Orbitals are Kohn–Sham ones at the supercell's one k-point, which misses the band edges, and count from that functional's own valence-band top with no correction for the cell's charge, so they aren't transition levels. The nearest atoms needn't all be bonded.", "host_band_edges_on_r²SCAN's_structure_with_the_mean_potentials_aligned": {"r²SCAN": {"valence_band_top_eV": 0.0, "conduction_band_bottom_eV": 2.14}, "HSE06": {"valence_band_top_eV": -0.37, "conduction_band_bottom_eV": 2.69}}, "host_static_permittivity_in_r²SCAN_principal_values": [16.8, 52.2, 52.2], "r²SCAN": {"moments_and_shares": "within VASP's atomic spheres", "nearest_atoms_of_the_replaced_atom_Å": {"O": [1.76, 1.97, 1.97, 1.97, 1.97]}, "by_charge": {"+1": {"nearest_atoms_Å": {"O": [1.53, 1.56, 1.57, 1.57, 2.73]}, "guest_off_its_site_Å": 0.47, "largest_move_of_a_host_atom_Å": 0.57, "the_cell's_moment_μB": 0, "highest_filled_orbital": {"eV": -0.5, "percent_on_the_guest": 0}, "lowest_empty_orbital": {"eV": 2.28, "percent_on_the_guest": 0}}, "0": {"nearest_atoms_Å": {"O": [1.53, 1.56, 1.57, 1.57, 2.73]}, "guest_off_its_site_Å": 0.47, "largest_move_of_a_host_atom_Å": 0.6, "percent_of_the_trapped_carrier_on_the_guest": 0}, "-1": {"nearest_atoms_Å": {"O": [1.59, 1.67, 1.68, 2.57, 2.58]}, "guest_off_its_site_Å": 0.42, "largest_move_of_a_host_atom_Å": 0.35, "the_cell's_moment_μB": 0, "highest_filled_orbital": {"eV": 1.14, "percent_on_the_guest": 34}, "lowest_empty_orbital": {"eV": 2.31, "percent_on_the_guest": 0}}}}, "HSE06": {"moments_and_shares": "Hirshfeld's and Voronoi's, in our DFT code", "nearest_atoms_of_the_replaced_atom_Å": {"O": [1.72, 1.98, 1.98, 1.98, 1.98]}, "by_charge": {"+1": {"nearest_atoms_Å": {"O": [1.53, 1.55, 1.56, 1.57, 2.79]}, "guest_off_its_site_Å": 0.49, "largest_move_of_a_host_atom_Å": 0.59, "the_cell's_moment_μB": 0, "highest_filled_orbital": {"eV": -0.54, "percent_on_the_guest": 0}, "lowest_empty_orbital": {"eV": 3.32, "percent_on_the_guest": 0}}, "0": {"nearest_atoms_Å": {"O": [1.53, 1.55, 1.56, 1.56, 2.78]}, "guest_off_its_site_Å": 0.49, "largest_move_of_a_host_atom_Å": 0.63, "the_cell's_moment_μB": 1, "moment_on_the_guest_μB": 0.0, "highest_filled_orbital": {"eV": 1.79, "percent_on_the_guest": 0}, "lowest_empty_orbital": {"eV": 3.4, "percent_on_the_guest": 0}}, "-1": {"nearest_atoms_Å": {"O": [1.57, 1.67, 1.67, 2.63, 2.64]}, "guest_off_its_site_Å": 0.44, "largest_move_of_a_host_atom_Å": 0.36, "the_cell's_moment_μB": 0, "highest_filled_orbital": {"eV": 0.97, "percent_on_the_guest": 42}, "lowest_empty_orbital": {"eV": 3.32, "percent_on_the_guest": 0}}}}, "DD-RSH-CAM": {"moments_and_shares": "Hirshfeld's and Voronoi's, in our DFT code", "nearest_atoms_of_the_replaced_atom_Å": {"O": [1.71, 1.98, 1.98, 1.98, 1.98]}, "by_charge": {"+1": {"nearest_atoms_Å": {"O": [1.52, 1.53, 1.54, 1.55, 2.84]}, "guest_off_its_site_Å": 0.51, "largest_move_of_a_host_atom_Å": 0.62, "the_cell's_moment_μB": 0, "highest_filled_orbital": {"eV": -0.54, "percent_on_the_guest": 0}, "lowest_empty_orbital": {"eV": 4.07, "percent_on_the_guest": 0}}, "0": {"nearest_atoms_Å": {"O": [1.51, 1.53, 1.55, 1.55, 2.83]}, "guest_off_its_site_Å": 0.52, "largest_move_of_a_host_atom_Å": 0.67, "the_cell's_moment_μB": 1, "moment_on_the_guest_μB": 0.0, "highest_filled_orbital": {"eV": 0.97, "percent_on_the_guest": 0}, "lowest_empty_orbital": {"eV": 4.14, "percent_on_the_guest": 0}}, "-1": {"nearest_atoms_Å": {"O": [1.56, 1.64, 1.65, 2.69, 2.69]}, "guest_off_its_site_Å": 0.48, "largest_move_of_a_host_atom_Å": 0.39, "the_cell's_moment_μB": 0, "highest_filled_orbital": {"eV": 1.03, "percent_on_the_guest": 44}, "lowest_empty_orbital": {"eV": 4.05, "percent_on_the_guest": 0}}}}}, "structure": {"host": {"relaxed_in": "r²SCAN", "relaxed_by": "our DFT code", "cell": {"a": 3.842, "c": 4.483}, "sites": [["Pb", "1a", 0, 0, 0], ["Ti", "1b", 0.5, 0.5, 0.4515], ["O", "1b", 0.5, 0.5, 0.8398], ["O", "2c", 0.5, 0, 0.3487]], "starting_structure": "a measured one from the Crystallography Open Database"}, "defect_in_r²SCAN": {"supercell_vectors_Å": [[7.685, -3.842, 4.483], [3.842, 7.685, -4.483], [-3.842, 7.685, 4.483]], "the_16_nearest_atoms_from_the_guest_by_charge_Å": {"+1": [["O", 0.01, 0.22, 1.52], ["O", 1.39, 0.44, -0.55], ["O", -1.39, 0.45, -0.56], ["O", 0.0, -1.52, -0.38], ["O", 0.0, 2.66, -0.6], ["O", 0.0, 0.51, -3.03], ["Pb", -1.88, -1.49, -2.32], ["Pb", 1.96, -1.51, -2.23], ["Pb", -1.94, -1.48, 2.33], ["Pb", 2.0, -1.48, 2.31], ["Ti", 0.04, -3.51, -0.06], ["Pb", 1.77, 2.34, -2.11], ["Pb", -1.72, 2.37, -2.15], ["Pb", -1.88, 2.35, 2.27], ["Pb", 1.93, 2.35, 2.24], ["Ti", -3.86, 0.43, -0.17]], "0": [["O", 0.01, 0.27, 1.51], ["O", 1.37, 0.44, -0.59], ["O", -1.39, 0.43, -0.57], ["O", 0.0, -1.53, -0.35], ["O", -0.01, 2.66, -0.63], ["O", 0.0, 0.49, -3.06], ["Pb", -1.91, -1.49, 2.32], ["Pb", 1.97, -1.52, -2.27], ["Pb", -1.87, -1.54, -2.34], ["Pb", 2.05, -1.51, 2.33], ["Ti", 0.05, -3.51, -0.08], ["Pb", 1.79, 2.35, -2.12], ["Pb", -1.71, 2.4, -2.17], ["Pb", -1.87, 2.34, 2.26], ["Ti", -3.74, 0.43, -0.16], ["Pb", 1.96, 2.34, 2.21]], "-1": [["O", 0.04, -0.09, 1.58], ["O", -1.62, -0.16, -0.38], ["O", 0.18, 1.64, -0.33], ["O", 0.24, -2.51, -0.49], ["O", 2.52, -0.28, -0.5], ["O", 0.3, -0.43, -2.9], ["Pb", -1.67, 1.67, -2.17], ["Pb", -1.64, 1.69, 2.39], ["Pb", 2.26, 1.52, -1.99], ["Pb", -1.49, -2.27, -2.04], ["Pb", 2.06, -2.09, -1.87], ["Pb", 2.19, 1.63, 2.32], ["Ti", -3.57, -0.29, -0.05], ["Pb", -1.61, -2.21, 2.36], ["Ti", 0.28, 3.6, 0.0], ["Pb", 2.21, -2.21, 2.33]]}}}, "notes": {"on all the methods": ["Charges from +1 to −1 were calculated, in a supercell of 60 atoms whose images lie 9.7 Å apart. There, at one mean-value k-point, away from Γ, VASP relaxed 45 defect structures with PBEsol, and then, with r²SCAN, the best at each charge that the defect held. A relaxation stops, often at its first step in the second functional, once it is predicted to gain under 4 meV more in the first or 8 meV in the second (16 after its first step), and that gain is counted. One that runs out of steps may have up to 50 meV left. The size correction (after Kumagai and Oba) uses a static permittivity of 17 to 52 by axis. Of the structures in PBEsol, 28 began from random distortions, at charges of +1, 0 and −1, and four of these came to no usable end. Where PBEsol left other forms near the best there, the lowest few were relaxed in r²SCAN too. Last, four in PBEsol began from the best structure of a nearby charge. That stage, with its finds carried to nearby charges, lowered the first supercell's own state by 0.76 eV at +1.", "Only the nearest neighbours are listed, so longer bonds may be left out.", "Every value leaves out spin–orbit coupling, which in r²SCAN narrows the host's gap by 0.02 eV (1%).", "The host was relaxed with its symmetry kept. On a coarser k-mesh that both codes took, VASP's gap with the supercell's PAW files differs from our DFT code's in HSE06 by −0.065 eV (−2.1%), and in DD-RSH-CAM by −0.062 eV (−1.7%). The conduction-band bottom is set by our DFT code's gap, so depths below it from VASP's cells would change by as much against VASP's own.", "DD-RSH-CAM's share of exact exchange comes from the electronic permittivity in r²SCAN, and wasn't made self-consistent. Fitted to the screening in the random-phase approximation on r²SCAN's bands, its inverse range is 1.40 Å⁻¹.", "The search can still miss a lower structure. In 91 settled defects of a random sample, twelve further random starting structures at each charge that they held lowered the least energy at some Fermi level by over 0.1 eV in 11, in r²SCAN's first supercell. The median of those falls was 0.4 eV (17% of the gap), and the largest 1.9 eV. Counting unstable charges too, 27 of 424 states fell by over 0.1 eV. This record's values include no such further random structures.", "To scale any error here, 0.1 eV is 3.3% of this crystal's gap in HSE06. The tests and other runs of ours that the methods' notes cite mostly used earlier builds of the programs."], "on r²SCAN": ["Aligned by the mean electrostatic potential, HSE06's valence-band top lies 0.37 eV below r²SCAN's, and its conduction-band bottom 0.55 eV above r²SCAN's, whose gap is 2.14 eV with the supercell's settings. Unless it is said below, a deep level stays put while those edges move, so its depth changes by that edge's shift.", "With r²SCAN, VASP also relaxed the states that are stable or nearly so in a larger supercell, of 115 atoms whose images lie 12.2 Å apart, and corrected them likewise. That changed their energies by +0.10 eV at +1, +0.02 eV at 0, +0.01 eV at 0 with the electron trapped and +0.07 eV at −1. The results include those changes, while the structures are the first cell's. Any other charge takes the change of the nearest one that was repeated without a trapped carrier. Counting from the valence-band top, the first cell alone gave (+1/−1) at 2.79 eV. A still larger cell might move the formation energy by up to as much again, either way.", "At the level (+1/0) the electron is localised on a single Ti (one with 6 O neighbours). Its energy is taken from the orbital that it fills, in the distorted cell with that orbital empty, since r²SCAN would spread it out, and moves with the conduction-band bottom from r²SCAN to HSE06.", "At a charge of +1, it has 4 O at 1.53 to 1.57 Å, where Ti had 5 O at 1.74 to 1.98 Å (of which 1 O is now 2.73 Å away), and lies 0.5 Å off the site. At a charge of −1, it has 3 O at 1.59 to 1.68 Å, where Ti had 5 O at 1.74 to 1.98 Å (of which 2 O are now 2.58 Å away), and lies 0.4 Å off the site. At a charge of 0 the defect has the localised electron. 71% of its orbital is on one Ti. The Ti's 6 bonds to O, of 1.75 to 2.73 Å, change by between −0.12 and +0.15 Å.", "At a charge of 0 the defect can capture a hole from the valence-band top, which frees 2.77 eV. The atoms then move, by 2.1 amu^½ Å in mass-weighted distance, and give 0.78 eV to phonons, so the emission peaks at 1.99 eV. That relaxation includes its change of +0.12 eV from the first supercell to the larger one in r²SCAN. Of the first supercell's 0.66 eV, 0.25 eV is the correction for the cell's size, mostly for the ions' polarisation beyond it. The motion and its forces are only those within the cell. By the forces that set off that motion, the phonons' mean energy is 74 meV, and so the Huang–Rhys factor is 11. That makes the band 0.56 eV wide at half its height in the cold, and 0.60 eV at 300 K. The two states' parabolas cross 1.3 eV up, which is the classical barrier to capture without light. Any error in HSE06's gap passes into these energies. Stiff modes rule the phonons' mean energy, so the Huang–Rhys factor is a lower bound. In our tests of an earlier version of this method in GaN, emission peaks were 0.15 to 0.9 eV too low, or 4 to 26% of its gap.", "O₂ is taken as no richer than at 1000 K and 1 bar, and all else is at 0 K.", "The charge 0 is stable by only 0.01 eV, which is within this method's error, so it may not be stable at all. In such a compound of Pb and Ti, HSE06's gap may be too wide as well as too narrow, and the levels' depths err with it. The edges' error also passes into the formation energies of charged states, and of those with a shallow or localised carrier.", "The chemical potentials rest on energies at 0 K in r²SCAN, by our DFT code, of the elements, the host and any competing phases, each relaxed within its symmetry and searched for lower magnetic states in small cells. Those phases were picked from lists of known and predicted crystals by earlier calculations and learned potentials' estimates, so one may have been missed. Unmeasured cells that seem to be only the host with a little of the guest weren't counted."], "on HSE06": ["Our DFT code then relaxed the perfect cell and four of the defect's structures in HSE06, on the same lattice. The perfect cell's atoms moved by up to 0.04 Å, which gained 0.22 eV, and the defect's structures were given the same moves beforehand. The valence-band top and the gap of 3.12 eV are HSE06's by our DFT code for the crystal's own cell, whose atoms were relaxed likewise, but on a k-mesh and with its symmetry kept. That widened the gap by 0.06 eV.", "At each structure's end our DFT code searched for a lower electronic state, with the net spin free. The atoms were held in that search, so it can miss a state that is lower only once they have moved. For the states that count it found none more than 0.03 eV lower.", "With r²SCAN, VASP also relaxed the states that are stable or nearly so in a larger supercell, of 115 atoms whose images lie 12.2 Å apart, and corrected them likewise. That changed their energies by +0.10 eV at +1, +0.01 eV at 0 and +0.07 eV at −1. HSE06 wasn't run in that cell, and its energies at those charges are given the same changes. Any other charge takes the change of the nearest one that was repeated without a trapped carrier. Where its own electron is spread and not trapped, that state takes the change of the one without it.", "As the Fermi level rises through the gap, the defect's charge goes from +1 to 0, then −1. (+1/0) lies 2.71 eV above the valence-band top and 0.41 eV below the conduction-band bottom. (0/−1) lies 3.02 eV above the valence-band top and 0.09 eV below the conduction-band bottom.", "Counting from the valence-band top, the study from r²SCAN's energies, in HSE06's gap of 3.06 eV on r²SCAN's structure, has (+1/0) at 2.77 eV; (0/−1) at 2.78 eV. That study's energy at a charge of 0 isn't plain r²SCAN's, whose self-interaction tends to spread a carrier. The trapped electron's energy is taken from its orbital, as calculated in the same structure without that carrier.", "At a charge of +1, it has 4 O at 1.53 to 1.57 Å, where Ti had 5 O at 1.70 to 1.98 Å (of which 1 O is now 2.79 Å away), and lies 0.5 Å off the site. At a charge of 0, with one unpaired electron and 81% of the atoms' spin on one Ti, it has 4 O at 1.53 to 1.56 Å, where Ti had 5 O at 1.70 to 1.98 Å (of which 1 O is now 2.78 Å away), and lies 0.5 Å off the site. At a charge of −1, it has 3 O at 1.57 to 1.67 Å, where Ti had 5 O at 1.70 to 1.98 Å (of which 2 O are now 2.64 Å away), and lies 0.4 Å off the site.", "The defect's own relaxation in HSE06 gained 0.07 eV at +1, 0.12 eV at 0 and 0.06 eV at −1.", "At a charge of 0 the defect can capture a hole from the valence-band top, which frees 2.71 eV. The atoms then move, by 2.7 amu^½ Å in mass-weighted distance, and give 1.00 eV to phonons, so the emission peaks at 1.71 eV. Of that relaxation, 0.22 eV is the correction for the cell's size, mostly for the ions' polarisation beyond it. The motion and its forces are only those within the cell. By the forces that set off that motion, the phonons' mean energy is 74 meV, and so the Huang–Rhys factor is 13. That makes the band 0.64 eV wide at half its height in the cold, and 0.68 eV at 300 K. The two states' parabolas cross 0.73 eV up, which is the classical barrier to capture without light. Any error in HSE06's gap passes into these energies. Stiff modes rule the phonons' mean energy, so the Huang–Rhys factor is a lower bound. This hybrid's light, as it's calculated here, wasn't checked against measurement.", "The level (0/−1) lies so near the conduction-band bottom that the charge −1 may not be stable. In such a compound of Pb and Ti, HSE06's gap may be too wide as well as too narrow, and the levels' depths err with it."], "on DD-RSH-CAM": ["Our DFT code then relaxed the perfect cell and four of the defect's structures in DD-RSH-CAM, on the same lattice. The perfect cell's atoms moved by up to 0.05 Å, which gained 0.43 eV, and the defect's structures were given the same moves beforehand. The valence-band top and the gap of 3.86 eV are DD-RSH-CAM's by our DFT code for the crystal's own cell, whose atoms were relaxed likewise, but on a k-mesh and with its symmetry kept. That widened the gap by 0.10 eV. DD-RSH-CAM's share of exact exchange falls from 100% at short range to 17% at long range, which is the inverse of the crystal's electronic permittivity, and is half way between at 0.3 Å. Where a band edge is made of d levels whose shell isn't full, DD-RSH-CAM's gap can be far too wide: by 1 to 3 eV in the monoxides from MnO to NiO (Liu et al., 2020, J. Phys.: Condens. Matter 32, 015502). In our tests it is 0.7 eV too wide in TiO₂, whose shell is empty, and in LiCoO₂, whose cobalt has no moment, it is 6.5 eV where HSE06 gives 4.2.", "At each structure's end our DFT code searched for a lower electronic state, with the net spin free. The atoms were held in that search, so it can miss a state that is lower only once they have moved. For the states that count it found none more than 0.03 eV lower.", "With r²SCAN, VASP also relaxed the states that are stable or nearly so in a larger supercell, of 115 atoms whose images lie 12.2 Å apart, and corrected them likewise. That changed their energies by +0.10 eV at +1, +0.01 eV at 0 and +0.07 eV at −1. DD-RSH-CAM wasn't run in that cell, and its energies at those charges are given the same changes. Any other charge takes the change of the nearest one that was repeated without a trapped carrier. Where its own electron is spread and not trapped, that state takes the change of the one without it.", "As the Fermi level rises through the gap, the defect's charge goes from +1 to 0, then −1. (+1/0) lies 2.74 eV above the valence-band top and 1.12 eV below the conduction-band bottom. (0/−1) lies 3.61 eV above the valence-band top and 0.25 eV below the conduction-band bottom.", "Counting from the valence-band top, the study from r²SCAN's energies, in HSE06's gap of 3.1 eV, has (+1/0) at 2.77 eV; (0/−1) at 2.78 eV. That puts (+1/0) 0.29 eV and (0/−1) 0.27 eV below HSE06's conduction-band bottom. That study's energy at a charge of 0 isn't plain r²SCAN's, whose self-interaction tends to spread a carrier. The trapped electron's energy is taken from its orbital, as calculated in the same structure without that carrier.", "At a charge of +1, it has 4 O at 1.52 to 1.55 Å, where Ti had 5 O at 1.69 to 1.98 Å (of which 1 O is now 2.84 Å away), and lies 0.5 Å off the site. At a charge of 0, with one unpaired electron and 84% of the atoms' spin on one Ti, it has 4 O at 1.51 to 1.55 Å, where Ti had 5 O at 1.69 to 1.98 Å (of which 1 O is now 2.83 Å away), and lies 0.5 Å off the site. At a charge of −1, it has 3 O at 1.56 to 1.65 Å, where Ti had 5 O at 1.69 to 1.98 Å (of which 2 O are now 2.69 Å away), and lies 0.5 Å off the site.", "The defect's own relaxation in DD-RSH-CAM gained 0.15 eV at +1, 0.25 eV at 0 and 0.12 eV at −1.", "At a charge of 0 the defect can capture a hole from the valence-band top, which frees 2.74 eV. The atoms then move, by 3.1 amu^½ Å in mass-weighted distance, and give 1.19 eV to phonons, so the emission peaks at 1.55 eV. Of that relaxation, 0.23 eV is the correction for the cell's size, mostly for the ions' polarisation beyond it. The motion and its forces are only those within the cell. By the forces that set off that motion, the phonons' mean energy is 75 meV, and so the Huang–Rhys factor is 16. That makes the band 0.70 eV wide at half its height in the cold, and 0.74 eV at 300 K. The two states' parabolas cross 0.51 eV up, which is the classical barrier to capture without light. Any error in DD-RSH-CAM's gap passes into these energies. Stiff modes rule the phonons' mean energy, so the Huang–Rhys factor is a lower bound. This hybrid's light, as it's calculated here, wasn't checked against measurement."]}, "run_times": ["HSE06 single point, with a search for lower states, in our DFT code, 2 runs (60 atoms): 196 to 396 s each on 8 vCPUs (AMD EPYC, Intel Xeon).", "HSE06 relaxation, with a search for lower states, in our DFT code, 5 runs (60 atoms): 192 to 679 s each on 8 vCPUs (AMD EPYC, Intel Xeon).", "HSE06 band edges of the host in our DFT code (5 atoms): 8 s on 16 vCPUs (AMD EPYC).", "HSE06 relaxation of the host's own cell in our DFT code (5 atoms): 46 s on 8 vCPUs (Intel Xeon).", "HSE06 band edges of the host in our DFT code (5 atoms): 23 s on 8 vCPUs (Intel Xeon).", "DD-RSH-CAM single point, with a search for lower states, in our DFT code, 2 runs (60 atoms): 433 to 516 s each on 8 vCPUs (AMD EPYC, Intel Xeon).", "DD-RSH-CAM relaxation, with a search for lower states, in our DFT code, 5 runs (60 atoms): 430 to 2,672 s each on 8 vCPUs (AMD EPYC, Intel Xeon).", "DD-RSH-CAM band edges of the host in our DFT code (5 atoms): 13 s on 16 vCPUs (AMD EPYC).", "DD-RSH-CAM relaxation of the host's own cell in our DFT code (5 atoms): 74 s on 8 vCPUs (Intel Xeon).", "DD-RSH-CAM band edges of the host in our DFT code (5 atoms): 29 s on 8 vCPUs (AMD EPYC).", "HSE06 single point of a reference in our DFT code, 2 runs (2 to 4 atoms): 20 to 37 s each on 8 vCPUs (AMD EPYC).", "r²SCAN single point, with a search for lower states, in our DFT code, 4 runs (60 atoms): 39 to 105 s each on 8 vCPUs (AMD EPYC, Intel Xeon).", "r²SCAN single point of a reference in our DFT code, 2 runs (2 to 4 atoms): 3 to 6 s each on 8 vCPUs (AMD EPYC)."]}